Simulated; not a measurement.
{"formula": "BN", "space_group": "P6_3/mmc", "property": "band gap under pressure", "method": {"name": "r²SCAN+rVV10, from cells of slightly less and more volume with the shape and atoms relaxed, at 0 K", "program": "dft", "known_error": "In our tests of r²SCAN on nine mostly stiff crystals without moments, the gap's dE/d ln V was on average 1.0 eV from the measured one and its dE/dP 7 meV per GPa, though a soft crystal's error per GPa can be many times that."}, "notes": ["Its molecules, chains or layers are only weakly bound to one another, so the modulus, and any slope per GPa, is rough.", "The remaining notes are on the crystal's structure and ground state.", "The gap in r²SCAN+rVV10 is typically 20 to 30% too narrow, by our tests."], "caution": "Some of these results are doubtful; see the notes after them.", "values": {"gap_slope_with_pressure_meV_per_GPa": -196, "gap_slope_with_log_volume_eV": 5.85, "least_direct_gap_slope_with_log_volume_eV": 4.51, "hydrostatic_bulk_modulus_GPa": 29.9}, "measured": ["Measured: bulk modulus 27.4 GPa (hexagonal layered, AA' stacking, 300 K, high-pressure powder XRD in diamond anvil cell).", "Measured: bulk modulus 25.6 GPa (hexagonal layered, AA' stacking).", "Measured: bulk modulus 36.5 GPa (hexagonal).", "Measured: pressure slope of the gap -36 meV/GPa (for the indirect gap, from the optical absorption edge)."], "structure": {"cell": {"a": 2.499, "c": 7.005}, "sites": [["B", "2c", "1/3", "2/3", 0.25], ["N", "2b", 0, 0, 0.25]], "relaxed_in": "r²SCAN+rVV10", "starting_structure": "a calculated one from the Materials Project"}, "ground_state": {"method": "r²SCAN+rVV10", "program": "dft", "energy_above_hull_meV_per_atom": 14, "band_gap_eV": 3.97, "magnetic_order": "none"}, "notes_on_the_results": {"notes": ["With 2% less and more volume (steps of 0.02 in ln V), and the shape and atoms relaxed, the pressure changes by +0.67 and −0.53 GPa, which is a bulk modulus of 29.9 GPa. Each 1% of volume changes a by 0.03% and c by 0.94%.", "The r²SCAN+rVV10 gap changes by −121 meV when squeezed and by +113 meV when stretched, so dE/d ln V is 5.85 eV and dE/dP is −195.5 meV per GPa.", "The least direct gap changes by −94 meV when squeezed and by +86 meV when stretched, so its dE/d ln V is 4.51 eV and its dE/dP is −150.6 meV per GPa.", "A small strain leads to a lower energy, so the structure may be unstable, and these results are for it with its symmetry kept.", "The remaining notes are on the crystal's structure and ground state.", "The crystal lies 14 meV per atom above another structure of this formula, a measured one (COD 9008997) in space group P6_3/mmc too but with its atoms arranged differently."]}, "run_times": {"this_property": ["r²SCAN+rVV10 relaxation in a fixed cell, 5 runs (4 atoms, 1,350 k-points, 1 step): 2 to 3 s each on 4 vCPUs (AMD EPYC), summing to 11 s.", "r²SCAN+rVV10 single point with band energies, 3 runs (4 atoms, 324 k-points): from 1 s (bands at 74 k-points) to 1 s (bands at 60 k-points) on 4 vCPUs (AMD EPYC), summing to 3 s.", "Together these used 56 vCPU-seconds."]}}